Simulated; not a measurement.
{"formula": "Sr3Ag", "space_group": "P4/mmm", "property": "electric field gradients and quadrupole couplings", "method": {"name": "r²SCAN", "program": "dft", "known_error": "In our tests on 74 crystals, 83 quadrupole couplings of various elements lay typically 10% from the measured ones, and within 25% four times in five, though small ones can be far off."}, "notes": ["The gradients are for atoms at rest. Vzz is the tensor's principal value of largest size. A coupling is the size of eQVzz/h, for the isotope's tabulated quadrupole moment Q (Stone, IAEA, INDC(NDS)-0833, 2021). A site's number counts its element's sites in the structure's order."], "caution": "Some of these results are doubtful; see the notes after them.", "structure": {"cell": {"a": 4.007, "c": 10.479}, "sites": [["Sr", "1a", 0, 0, 0], ["Sr", "2h", 0.5, 0.5, 0.3202], ["Ag", "1b", 0, 0, 0.5]], "relaxed_in": "r²SCAN", "starting_structure": "a calculated one from the Alexandria database"}, "values": {"sites": {"Sr1": {"Vzz_1e21_V_per_m2": -2.35, "asymmetry": 0.0, "Vzz_axis": "along c", "isotope": "87Sr", "quadrupole_coupling_size_MHz": 17.3, "highest_NQR_line_MHz": 2.89}, "Sr2": {"Vzz_1e21_V_per_m2": 0.0}, "Ag": {"Vzz_1e21_V_per_m2": -0.13, "asymmetry": 0.0}}}, "ground_state": {"method": "r²SCAN", "program": "dft", "energy_above_hull_meV_per_atom": 36, "magnetic_order": "none"}, "notes_on_the_results": {"notes": ["At Sr2, Vzz is under 0.005 in size, and is counted as zero.", "At Ag, a coarser mesh of k-points may change the gradient by up to a quarter, or by 0.04 × 10²¹ V/m² where it is small.", "The remaining notes are on the crystal's structure and ground state.", "Another structure of this formula, one from Alexandria in space group Pnma, lies 36 meV per atom below the crystal."]}, "run_times": {"this_property": ["r²SCAN single point with electric field gradients (4 atoms, 6,174 k-points): 14 s on 16 vCPUs (Intel Xeon).", "r²SCAN single point with electric field gradients (4 atoms, 2,400 k-points): 22 s on 4 vCPUs (Intel Xeon).", "Together these used 5.2 vCPU-minutes."]}}